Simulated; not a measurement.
{"material": "amorphous Al₀.₈Sc₀.₂O₁.₅ on InP", "family": "amorphous insulators on silicon, germanium and other cubic channels", "design": {"channel": "InP", "host": "Al", "guest": "Sc", "share": 0.2, "nitrogen": 0}, "what": "one periodic stack of amorphous Al₀.₈Sc₀.₂O₁.₅ and InP(001), with two interfaces", "formula": "Al53In48Sc13O111P40", "method": "A stack is periodic, with two abrupt interfaces on InP(001), and has no native oxide, interlayer, hydrogen or fixed charge. Both of the channel's faces end in In. The insulator has just enough extra anions to take the electrons of the faces' cut bonds. The insulator was melted and quenched between the faces by the learned potential PET-MAD, with every mass set to 25 u, under restraints that keep the channel whole, its back bonds free of anions, the anions apart and the film unpolarised. Then r²SCAN relaxed it for up to about eight steps at one k-point, with the channel's inner planes held, and lined up the two sides by the potentials at their atoms. The insulator's edges are medians over 6 cells of the glass alone, which PET-MAD quenched and r²SCAN relaxed. They are from PBE0 with 1/ε∞ of exact exchange, in one snapshot of PET-MAD's zero-point and 300 K vibrations. The channel's edges are HSE06's at r²SCAN's lattice, with the valence edge raised as spin–orbit coupling raises r²SCAN's. The code is our DFT code, but for the channel's lattice and spin–orbit shift and the glass's ε∞, which are VASP's.", "check_against_measurements": {"summary": "This method failed its check, against internal photoemission from one group on 12 channels and photoemission from seven groups on silicon. Between channels, a change in the insulator's conduction edge over the channel's valence edge was 0.68 eV off (root mean square), where 0.5 was allowed and predicting no change gives 0.70. A change of insulator was 0.69 eV off for electrons, against 0.64, and 0.87 for holes, against 0.92. Without silica, both were about twice as far off as predicting no change. Against internal photoemission, the conduction edges of insulators other than silica lay 0.5 eV too low on silicon, on average, and 0.5 eV too high on germanium. Barriers for holes were 0.7 eV too high on average, and Al₂O₃'s and HfO₂'s on silicon 0.9 to 2.3 eV too high. Nine of the alloy channels weren't compared, SiGe among them. The channel's gap, which the barrier for electrons subtracts, is unchecked, as are the density, the permittivity and the bonds.", "properties": {}}, "caveats": ["The potential feels no long-range field, and it sets where the ions near the interface end up, and so the interface's dipole. Melting eight pairs again in r²SCAN moved their mean barriers by up to 0.7 eV, and the standard errors leave that out.", "A stack has a gap if r²SCAN gives it over 0.3 eV at its one k-point. The others are averaged in, and the mean is unsound if they are the majority.", "By our own rule, a cell is partly crystallised if its cations' strongest Bragg peak is over half a perfect crystal's. Glassy ones have 0.15 to 0.4 of it, and some lie between.", "The hybrid's gaps of these glasses can miss those of real films by about 2 eV either way. Silica's is 9.9 eV against a measured 8.9 (Afanas'ev and Stesmans, 2000)."], "against_photoemission": "This very pair wasn't compared. In the check's Al₂O₃ on InP, the insulator's conduction edge over the channel's valence edge is within 0.1 eV of one group's measured value, and the barrier for holes is 1.08 eV above what follows from that group's gap of the insulator. This design may miss by another amount.", "this_stack": {"electron_barrier_ev": 3.06, "hole_barrier_ev": 2.595, "r2scan_gap_at_one_k_point_ev": 1.607}, "mean_of_all_stacks": {"electron_barrier_ev": 2.96, "hole_barrier_ev": 2.693, "percent_with_a_gap": 100.0}, "partly_crystallised": false, "strongest_bragg_peak_of_the_cations": 0.199, "mean_atom_of_the_channel_faces": {"bonds_to_insulator_anions": 2.312, "bonds_to_insulator_cations": 0.5, "bonds_along_the_face": 0.0, "share_with_under_four_bonds": 0.062}, "largest_force_left_ev_angstrom": 0.112, "quench_ps": 14.1, "structure_from_learned_potential": {"lattice_angstrom": [[11.81, 0.0, 0.0], [0.0, 11.81, 0.0], [0.0, 0.0, 32.349]], "sites_fractional": [["In", 0.9671, 0.0148, 0.4605], ["In", 0.2261, 0.2275, 0.4509], ["In", 0.9954, 0.5097, 0.46], ["In", 0.2839, 0.8009, 0.4611], ["In", 0.5015, 0.021, 0.4623], ["In", 0.8024, 0.2634, 0.4624], ["In", 0.5426, 0.5263, 0.4649], ["In", 0.7645, 0.7609, 0.4476], ["P", 0.1228, 0.3811, 0.4101], ["P", 0.3774, 0.1251, 0.4098], ["P", 0.1248, 0.8881, 0.4156], ["P", 0.3881, 0.6351, 0.4204], ["P", 0.6411, 0.3747, 0.4197], ["P", 0.8761, 0.1333, 0.4047], ["P", 0.6227, 0.89, 0.4139], ["P", 0.8843, 0.6255, 0.4069], ["In", 0.0075, 0.2569, 0.3629], ["In", 0.2486, 0.9997, 0.3654], ["In", 0.0126, 0.7589, 0.3661], ["In", 0.2572, 0.5061, 0.3683], ["In", 0.5061, 0.2561, 0.3678], ["In", 0.7492, 0.0027, 0.3642], ["In", 0.5023, 0.7539, 0.3673], ["In", 0.7511, 0.4984, 0.3659], ["P", 0.125, 0.125, 0.3194], ["P", 0.375, 0.375, 0.3194], ["P", 0.125, 0.625, 0.3194], ["P", 0.375, 0.875, 0.3194], ["P", 0.625, 0.125, 0.3194], ["P", 0.875, 0.375, 0.3194], ["P", 0.625, 0.625, 0.3194], ["P", 0.875, 0.875, 0.3194], ["In", 0.0, 0.0, 0.2738], ["In", 0.25, 0.25, 0.2738], ["In", 0.0, 0.5, 0.2738], ["In", 0.25, 0.75, 0.2738], ["In", 0.5, 0.0, 0.2738], ["In", 0.75, 0.25, 0.2738], ["In", 0.5, 0.5, 0.2738], ["In", 0.75, 0.75, 0.2738], ["P", 0.125, 0.375, 0.2282], ["P", 0.375, 0.125, 0.2282], ["P", 0.125, 0.875, 0.2282], ["P", 0.375, 0.625, 0.2282], ["P", 0.625, 0.375, 0.2282], ["P", 0.875, 0.125, 0.2282], ["P", 0.625, 0.875, 0.2282], ["P", 0.875, 0.625, 0.2282], ["In", 0.0, 0.25, 0.1825], ["In", 0.25, 0.0, 0.1825], ["In", 0.0, 0.75, 0.1825], ["In", 0.25, 0.5, 0.1825], ["In", 0.5, 0.25, 0.1825], ["In", 0.75, 0.0, 0.1825], ["In", 0.5, 0.75, 0.1825], ["In", 0.75, 0.5, 0.1825], ["P", 0.125, 0.125, 0.1369], ["P", 0.375, 0.375, 0.1369], ["P", 0.125, 0.625, 0.1369], ["P", 0.375, 0.875, 0.1369], ["P", 0.625, 0.125, 0.1369], ["P", 0.875, 0.375, 0.1369], ["P", 0.625, 0.625, 0.1369], ["P", 0.875, 0.875, 0.1369], ["In", 0.0018, 0.0027, 0.0894], ["In", 0.246, 0.255, 0.0935], ["In", 0.9997, 0.4995, 0.0933], ["In", 0.2584, 0.747, 0.0915], ["In", 0.4986, 0.0012, 0.0921], ["In", 0.7518, 0.2502, 0.0887], ["In", 0.5006, 0.5009, 0.0885], ["In", 0.7514, 0.7517, 0.092], ["P", 0.1357, 0.3907, 0.047], ["P", 0.378, 0.1394, 0.0506], ["P", 0.1369, 0.8763, 0.0472], ["P", 0.3992, 0.6494, 0.0417], ["P", 0.6215, 0.3673, 0.0411], ["P", 0.8922, 0.1418, 0.0382], ["P", 0.641, 0.8932, 0.0485], ["P", 0.882, 0.6257, 0.0484], ["In", 0.0108, 0.2886, 0.9967], ["In", 0.2671, 0.0074, 0.0053], ["In", 0.0126, 0.7497, 0.0043], ["In", 0.2616, 0.5249, 0.0039], ["In", 0.4991, 0.2366, 0.9916], ["In", 0.7669, 0.0089, 0.9955], ["In", 0.5636, 0.7587, 0.996], ["In", 0.7437, 0.5122, 0.0064], ["O", 0.1015, 0.125, 0.4812], ["O", 0.2455, 0.0297, 0.7848], ["Al", 0.022, 0.793, 0.8102], ["O", 0.4083, 0.2163, 0.7532], ["Sc", 0.318, 0.1098, 0.9131], ["O", 0.3714, 0.6254, 0.6899], ["O", 0.8128, 0.9774, 0.9278], ["O", 0.2026, 0.7586, 0.8958], ["O", 0.1948, 0.7429, 0.5112], ["O", 0.9983, 0.445, 0.775], ["O", 0.2902, 0.0511, 0.6184], ["O", 0.3872, 0.9174, 0.4938], ["O", 0.3824, 0.6284, 0.8459], ["Al", 0.3491, 0.1248, 0.7156], ["Al", 0.7719, 0.0143, 0.6417], ["O", 0.6546, 0.3571, 0.843], ["O", 0.8679, 0.125, 0.6599], ["O", 0.5333, 0.9172, 0.5715], ["O", 0.8524, 0.2652, 0.7269], ["O", 0.777, 0.0574, 0.5824], ["Sc", 0.8756, 0.3213, 0.6682], ["Al", 0.7899, 0.0574, 0.8819], ["O", 0.015, 0.8611, 0.5563], ["Sc", 0.1271, 0.5951, 0.5389], ["Al", 0.86, 0.3871, 0.7609], ["O", 0.1318, 0.4582, 0.5], ["O", 0.1256, 0.698, 0.589], ["O", 0.3528, 0.8609, 0.8279], ["Al", 0.811, 0.7671, 0.6136], ["O", 0.4088, 0.069, 0.9664], ["O", 0.1842, 0.6101, 0.745], ["Sc", 0.7625, 0.6734, 0.7764], ["Al", 0.5395, 0.5234, 0.5663], ["O", 0.316, 0.2821, 0.5042], ["O", 0.2925, 0.8351, 0.582], ["Al", 0.2104, 0.9083, 0.9075], ["Al", 0.8635, 0.1444, 0.5538], ["O", 0.0388, 0.5538, 0.8943], ["Al", 0.2137, 0.1165, 0.8298], ["O", 0.9886, 0.0509, 0.7251], ["Al", 0.7204, 0.2259, 0.8194], ["O", 0.1617, 0.0141, 0.8706], ["Al", 0.5328, 0.6609, 0.8521], ["O", 0.7937, 0.4216, 0.6306], ["Al", 0.4861, 0.3272, 0.7794], ["Al", 0.6418, 0.4164, 0.7029], ["O", 0.562, 0.4112, 0.7468], ["O", 0.4925, 0.4513, 0.5221], ["O", 0.4495, 0.7285, 0.6296], ["Al", 0.377, 0.1675, 0.6173], ["Al", 0.681, 0.832, 0.7137], ["O", 0.1942, 0.4112, 0.7242], ["O", 0.0073, 0.4434, 0.6678], ["O", 0.6291, 0.0739, 0.6371], ["O", 0.9098, 0.3821, 0.4931], ["O", 0.5709, 0.2093, 0.8015], ["O", 0.1944, 0.4748, 0.8197], ["Al", 0.5368, 0.022, 0.9441], ["O", 0.2909, 0.4491, 0.8946], ["Sc", 0.1334, 0.3629, 0.8883], ["O", 0.0139, 0.4886, 0.5733], ["O", 0.7571, 0.6972, 0.7148], ["Al", 0.989, 0.9598, 0.5971], ["O", 0.7906, 0.4636, 0.7127], ["Al", 0.191, 0.7495, 0.7615], ["O", 0.1277, 0.2404, 0.8435], ["O", 0.75, 0.078, 0.792], ["O", 0.4262, 0.0093, 0.7369], ["O", 0.6299, 0.6236, 0.8131], ["Al", 0.661, 0.8493, 0.8975], ["O", 0.2134, 0.0635, 0.7045], ["O", 0.5219, 0.9828, 0.8059], ["O", 0.8166, 0.5362, 0.8744], ["O", 0.3232, 0.8073, 0.7499], ["Sc", 0.5309, 0.2273, 0.8661], ["O", 0.8144, 0.7306, 0.5581], ["O", 0.9783, 0.8761, 0.8503], ["Al", 0.6945, 0.4982, 0.8403], ["O", 0.6829, 0.6374, 0.4864], ["O", 0.5379, 0.8019, 0.7066], ["O", 0.4247, 0.3831, 0.8242], ["O", 0.1943, 0.9933, 0.5423], ["O", 0.8526, 0.1283, 0.5002], ["Al", 0.2381, 0.5485, 0.6963], ["O", 0.6197, 0.5481, 0.6732], ["Al", 0.9201, 0.4571, 0.9103], ["Al", 0.5236, 0.1039, 0.7649], ["O", 0.7022, 0.17, 0.8706], ["Sc", 0.6119, 0.0755, 0.5732], ["Sc", 0.8081, 0.096, 0.731], ["O", 0.571, 0.6714, 0.5611], ["O", 0.0028, 0.7717, 0.937], ["O", 0.0839, 0.8586, 0.7635], ["O", 0.1441, 0.6288, 0.9727], ["Al", 0.7706, 0.5842, 0.6776], ["Sc", 0.4799, 0.2651, 0.5352], ["Sc", 0.2658, 0.7248, 0.6274], ["Al", 0.4543, 0.9384, 0.8603], ["O", 0.8651, 0.2913, 0.5663], ["O", 0.2832, 0.8499, 0.6704], ["O", 0.5425, 0.8052, 0.8677], ["Al", 0.329, 0.4809, 0.8428], ["O", 0.8804, 0.8613, 0.4832], ["O", 0.7232, 0.9355, 0.8579], ["Al", 0.327, 0.432, 0.6079], ["O", 0.1092, 0.2732, 0.5468], ["Al", 0.6778, 0.952, 0.8058], ["Sc", 0.367, 0.9692, 0.5576], ["O", 0.8667, 0.6497, 0.6411], ["O", 0.6488, 0.6263, 0.9702], ["Al", 0.0218, 0.0127, 0.8505], ["O", 0.7062, 0.8421, 0.7712], ["Al", 0.1054, 0.0144, 0.757], ["O", 0.6919, 0.4988, 0.5615], ["Al", 0.9827, 0.3679, 0.5431], ["Al", 0.0128, 0.0992, 0.6748], ["Al", 0.1422, 0.4769, 0.7692], ["O", 0.6252, 0.1205, 0.7252], ["O", 0.626, 0.2742, 0.5706], ["O", 0.7555, 0.9511, 0.6939], ["O", 0.6425, 0.2993, 0.6716], ["Al", 0.3652, 0.9321, 0.7786], ["O", 0.3545, 0.9312, 0.9022], ["O", 0.8169, 0.5009, 0.9479], ["O", 0.9251, 0.115, 0.8683], ["O", 0.4464, 0.1217, 0.5718], ["O", 0.629, 0.1096, 0.9731], ["O", 0.9654, 0.3708, 0.8648], ["Sc", 0.9467, 0.5287, 0.8289], ["O", 0.8617, 0.8534, 0.9914], ["O", 0.1868, 0.9964, 0.9501], ["O", 0.3684, 0.3992, 0.9809], ["O", 0.2493, 0.4325, 0.6533], ["O", 0.59, 0.8812, 0.946], ["O", 0.2576, 0.4842, 0.5642], ["Al", 0.5533, 0.7887, 0.5969], ["Al", 0.9291, 0.7739, 0.5239], ["Al", 0.1667, 0.8366, 0.5524], ["O", 0.1614, 0.7261, 0.8155], ["Al", 0.2801, 0.7413, 0.8477], ["O", 0.0502, 0.0822, 0.8035], ["O", 0.9237, 0.6858, 0.8021], ["Al", 0.7081, 0.6369, 0.54], ["O", 0.3504, 0.1417, 0.8526], ["Sc", 0.0204, 0.5739, 0.6281], ["Al", 0.22, 0.3698, 0.5307], ["O", 0.9963, 0.0863, 0.5675], ["O", 0.4584, 0.5073, 0.6128], ["O", 0.6732, 0.7842, 0.6279], ["O", 0.2281, 0.2555, 0.9263], ["O", 0.0751, 0.9887, 0.6418], ["O", 0.857, 0.2755, 0.8041], ["O", 0.9826, 0.6452, 0.506], ["Al", 0.5827, 0.1676, 0.6759], ["Al", 0.3956, 0.7856, 0.7011], ["O", 0.7976, 0.4962, 0.796], ["O", 0.1543, 0.6316, 0.6627], ["O", 0.4609, 0.2631, 0.9231], ["O", 0.4271, 0.1708, 0.6697], ["O", 0.8715, 0.9007, 0.6221], ["Al", 0.3429, 0.3528, 0.9313], ["Al", 0.7388, 0.3671, 0.5849], ["Al", 0.7244, 0.6006, 0.9194], ["Al", 0.129, 0.3624, 0.6775], ["Al", 0.9733, 0.2365, 0.8361], ["Al", 0.1157, 0.1199, 0.5358], ["O", 0.6059, 0.5706, 0.8867], ["O", 0.068, 0.2337, 0.668], ["O", 0.0088, 0.3614, 0.941], ["O", 0.7657, 0.7497, 0.9127], ["Al", 0.1008, 0.6662, 0.9219], ["O", 0.5628, 0.1362, 0.5046], ["Al", 0.4917, 0.6042, 0.656], ["O", 0.3575, 0.2972, 0.5925], ["Al", 0.2208, 0.9816, 0.6575], ["Al", 0.87, 0.8378, 0.9372], ["O", 0.5271, 0.0486, 0.8906]]}, "structure_after_r2scan": {"lattice_angstrom": [[11.81, 0.0, 0.0], [0.0, 11.81, 0.0], [0.0, 0.0, 32.349]], "sites_fractional": [["In", 0.9514, 0.0066, 0.4604], ["In", 0.2119, 0.2178, 0.4516], ["In", 0.9851, 0.4977, 0.4597], ["In", 0.2684, 0.7931, 0.461], ["In", 0.4875, 0.0116, 0.463], ["In", 0.7897, 0.2558, 0.4613], ["In", 0.5264, 0.5162, 0.4643], ["In", 0.7523, 0.7497, 0.4455], ["P", 0.1161, 0.3746, 0.4098], ["P", 0.3688, 0.122, 0.4104], ["P", 0.1145, 0.8846, 0.4155], ["P", 0.3781, 0.6307, 0.4198], ["P", 0.6318, 0.3692, 0.4191], ["P", 0.8688, 0.1294, 0.4041], ["P", 0.614, 0.8853, 0.4138], ["P", 0.8788, 0.6188, 0.4062], ["In", 0.0025, 0.2514, 0.3626], ["In", 0.2433, 0.9946, 0.3658], ["In", 0.0073, 0.7538, 0.366], ["In", 0.252, 0.5011, 0.3686], ["In", 0.5005, 0.2509, 0.3679], ["In", 0.7432, 0.9969, 0.3643], ["In", 0.4965, 0.7486, 0.3674], ["In", 0.7451, 0.493, 0.3658], ["P", 0.125, 0.125, 0.3194], ["P", 0.375, 0.375, 0.3194], ["P", 0.125, 0.625, 0.3194], ["P", 0.375, 0.875, 0.3194], ["P", 0.625, 0.125, 0.3194], ["P", 0.875, 0.375, 0.3194], ["P", 0.625, 0.625, 0.3194], ["P", 0.875, 0.875, 0.3194], ["In", 0.0, 0.0, 0.2738], ["In", 0.25, 0.25, 0.2738], ["In", 0.0, 0.5, 0.2738], ["In", 0.25, 0.75, 0.2738], ["In", 0.5, 0.0, 0.2738], ["In", 0.75, 0.25, 0.2738], ["In", 0.5, 0.5, 0.2738], ["In", 0.75, 0.75, 0.2738], ["P", 0.125, 0.375, 0.2282], ["P", 0.375, 0.125, 0.2282], ["P", 0.125, 0.875, 0.2282], ["P", 0.375, 0.625, 0.2282], ["P", 0.625, 0.375, 0.2282], ["P", 0.875, 0.125, 0.2282], ["P", 0.625, 0.875, 0.2282], ["P", 0.875, 0.625, 0.2282], ["In", 0.0, 0.25, 0.1825], ["In", 0.25, 0.0, 0.1825], ["In", 0.0, 0.75, 0.1825], ["In", 0.25, 0.5, 0.1825], ["In", 0.5, 0.25, 0.1825], ["In", 0.75, 0.0, 0.1825], ["In", 0.5, 0.75, 0.1825], ["In", 0.75, 0.5, 0.1825], ["P", 0.125, 0.125, 0.1369], ["P", 0.375, 0.375, 0.1369], ["P", 0.125, 0.625, 0.1369], ["P", 0.375, 0.875, 0.1369], ["P", 0.625, 0.125, 0.1369], ["P", 0.875, 0.375, 0.1369], ["P", 0.625, 0.625, 0.1369], ["P", 0.875, 0.875, 0.1369], ["In", 0.9996, 0.002, 0.0892], ["In", 0.2464, 0.2548, 0.0928], ["In", 0.9987, 0.4991, 0.0927], ["In", 0.2574, 0.7458, 0.0914], ["In", 0.4962, 0.0024, 0.0912], ["In", 0.7513, 0.2486, 0.0881], ["In", 0.4996, 0.4982, 0.0881], ["In", 0.7504, 0.7518, 0.0913], ["P", 0.13, 0.3851, 0.046], ["P", 0.3685, 0.1326, 0.0481], ["P", 0.1274, 0.8669, 0.0469], ["P", 0.3911, 0.6418, 0.0406], ["P", 0.6131, 0.3578, 0.0404], ["P", 0.886, 0.1329, 0.0365], ["P", 0.6333, 0.8872, 0.0472], ["P", 0.8748, 0.6198, 0.0474], ["In", 0.012, 0.2743, 0.9954], ["In", 0.2545, 0.9942, 0.0041], ["In", 0.0025, 0.7431, 0.0022], ["In", 0.2523, 0.5176, 0.0018], ["In", 0.4896, 0.2244, 0.9897], ["In", 0.7569, 0.9988, 0.9934], ["In", 0.5525, 0.7471, 0.9962], ["In", 0.7349, 0.5041, 0.0063], ["O", 0.084, 0.1171, 0.481], ["O", 0.2324, 0.0066, 0.7839], ["Al", 0.9987, 0.7709, 0.8056], ["O", 0.3852, 0.1862, 0.753], ["Sc", 0.2967, 0.0873, 0.913], ["O", 0.3466, 0.611, 0.6867], ["O", 0.7926, 0.9581, 0.9247], ["O", 0.1823, 0.7379, 0.8936], ["O", 0.1816, 0.7344, 0.5114], ["O", 0.9756, 0.4233, 0.7739], ["O", 0.2631, 0.0418, 0.6193], ["O", 0.3688, 0.911, 0.4931], ["O", 0.3596, 0.6032, 0.8449], ["Al", 0.3295, 0.0959, 0.7147], ["Al", 0.7463, 0.994, 0.6402], ["O", 0.6318, 0.3348, 0.8418], ["O", 0.842, 0.1041, 0.6592], ["O", 0.5118, 0.9019, 0.5681], ["O", 0.8349, 0.2409, 0.7261], ["O", 0.7537, 0.0443, 0.581], ["Sc", 0.8441, 0.3017, 0.6683], ["Al", 0.7686, 0.0322, 0.8778], ["O", 0.9933, 0.8499, 0.5549], ["Sc", 0.1126, 0.5848, 0.5374], ["Al", 0.8385, 0.363, 0.76], ["O", 0.1273, 0.4523, 0.4973], ["O", 0.105, 0.6866, 0.5871], ["O", 0.3331, 0.835, 0.8273], ["Al", 0.7889, 0.7475, 0.611], ["O", 0.3931, 0.0446, 0.9652], ["O", 0.1627, 0.589, 0.7425], ["Sc", 0.7388, 0.6431, 0.7724], ["Al", 0.517, 0.5125, 0.5648], ["O", 0.2955, 0.2669, 0.5063], ["O", 0.2655, 0.8295, 0.5841], ["Al", 0.1865, 0.8874, 0.9064], ["Al", 0.8398, 0.1343, 0.5539], ["O", 0.0161, 0.5384, 0.8926], ["Al", 0.1915, 0.0936, 0.8282], ["O", 0.9663, 0.0267, 0.7238], ["Al", 0.6966, 0.2056, 0.8187], ["O", 0.1373, 0.9898, 0.8688], ["Al", 0.51, 0.636, 0.8514], ["O", 0.7687, 0.4218, 0.6318], ["Al", 0.4605, 0.3003, 0.7777], ["Al", 0.6164, 0.3956, 0.701], ["O", 0.5317, 0.3826, 0.7432], ["O", 0.4732, 0.4379, 0.5204], ["O", 0.4243, 0.7128, 0.6233], ["Al", 0.3547, 0.1538, 0.618], ["Al", 0.6585, 0.8, 0.7097], ["O", 0.1682, 0.3904, 0.7221], ["O", 0.9825, 0.4195, 0.6641], ["O", 0.6049, 0.0529, 0.6357], ["O", 0.8963, 0.3717, 0.4931], ["O", 0.5494, 0.1854, 0.7998], ["O", 0.1727, 0.4542, 0.817], ["Al", 0.5218, 0.0048, 0.9427], ["O", 0.2681, 0.4217, 0.8925], ["Sc", 0.1119, 0.3368, 0.889], ["O", 0.9947, 0.4778, 0.5705], ["O", 0.7373, 0.6679, 0.7107], ["Al", 0.9627, 0.9464, 0.5956], ["O", 0.7669, 0.4373, 0.7119], ["Al", 0.1716, 0.7274, 0.7595], ["O", 0.1034, 0.2163, 0.8447], ["O", 0.7268, 0.0499, 0.7896], ["O", 0.4105, 0.9792, 0.734], ["O", 0.6067, 0.5989, 0.8121], ["Al", 0.6412, 0.8267, 0.8962], ["O", 0.1917, 0.0366, 0.7051], ["O", 0.4992, 0.9577, 0.8042], ["O", 0.7949, 0.5157, 0.8731], ["O", 0.3062, 0.7831, 0.75], ["Sc", 0.5046, 0.2009, 0.8644], ["O", 0.7943, 0.7168, 0.555], ["O", 0.9512, 0.8569, 0.8441], ["Al", 0.6726, 0.476, 0.8397], ["O", 0.6699, 0.6238, 0.483], ["O", 0.5168, 0.7543, 0.698], ["O", 0.4007, 0.3576, 0.8222], ["O", 0.1719, 0.9827, 0.5412], ["O", 0.8338, 0.1216, 0.5001], ["Al", 0.2165, 0.5274, 0.6938], ["O", 0.5967, 0.5259, 0.6724], ["Al", 0.9015, 0.441, 0.9093], ["Al", 0.5046, 0.0786, 0.763], ["O", 0.6785, 0.1437, 0.8683], ["Sc", 0.5883, 0.0578, 0.5709], ["Sc", 0.7863, 0.0703, 0.7297], ["O", 0.5456, 0.6589, 0.5536], ["O", 0.9865, 0.7592, 0.9346], ["O", 0.0663, 0.8367, 0.7599], ["O", 0.1289, 0.6166, 0.9708], ["Al", 0.7516, 0.5516, 0.6712], ["Sc", 0.4592, 0.2545, 0.5372], ["Sc", 0.2457, 0.7064, 0.6259], ["Al", 0.4321, 0.9104, 0.8606], ["O", 0.8403, 0.2816, 0.5682], ["O", 0.2609, 0.8318, 0.6699], ["O", 0.521, 0.7799, 0.8679], ["Al", 0.3056, 0.4561, 0.8408], ["O", 0.8657, 0.8513, 0.4815], ["O", 0.6998, 0.9094, 0.8551], ["Al", 0.3126, 0.4202, 0.6085], ["O", 0.0862, 0.2641, 0.5462], ["Al", 0.6545, 0.9231, 0.8029], ["Sc", 0.3431, 0.9577, 0.557], ["O", 0.8486, 0.6336, 0.6384], ["O", 0.6341, 0.6123, 0.9699], ["Al", 0.0007, 0.9909, 0.8459], ["O", 0.675, 0.8128, 0.7672], ["Al", 0.0911, 0.9925, 0.7534], ["O", 0.6708, 0.4896, 0.5605], ["Al", 0.9585, 0.3546, 0.5442], ["Al", 0.9873, 0.0791, 0.674], ["Al", 0.1192, 0.4569, 0.7669], ["O", 0.6048, 0.1008, 0.7235], ["O", 0.6027, 0.2681, 0.572], ["O", 0.7277, 0.9239, 0.6911], ["O", 0.6338, 0.2766, 0.6699], ["Al", 0.3491, 0.9086, 0.7786], ["O", 0.3303, 0.9107, 0.9011], ["O", 0.8004, 0.486, 0.9471], ["O", 0.9026, 0.0917, 0.8641], ["O", 0.4239, 0.1064, 0.5727], ["O", 0.6143, 0.0952, 0.9706], ["O", 0.9436, 0.3512, 0.8644], ["Sc", 0.925, 0.5093, 0.8273], ["O", 0.8484, 0.8413, 0.9895], ["O", 0.1681, 0.9768, 0.9494], ["O", 0.3553, 0.3902, 0.9783], ["O", 0.2277, 0.4125, 0.6522], ["O", 0.5733, 0.8636, 0.9446], ["O", 0.2389, 0.471, 0.5653], ["Al", 0.5292, 0.7705, 0.5915], ["Al", 0.9108, 0.7615, 0.5222], ["Al", 0.1442, 0.8251, 0.5527], ["O", 0.138, 0.7039, 0.8132], ["Al", 0.2569, 0.7169, 0.8457], ["O", 0.0399, 0.0613, 0.8003], ["O", 0.9007, 0.6623, 0.7979], ["Al", 0.6872, 0.6247, 0.5369], ["O", 0.3255, 0.1251, 0.8531], ["Sc", 0.0006, 0.5564, 0.6264], ["Al", 0.2001, 0.3595, 0.5309], ["O", 0.9733, 0.0753, 0.567], ["O", 0.4419, 0.498, 0.6121], ["O", 0.6479, 0.7532, 0.6227], ["O", 0.2071, 0.2347, 0.93], ["O", 0.0494, 0.9695, 0.6405], ["O", 0.8337, 0.2526, 0.8034], ["O", 0.9697, 0.636, 0.5041], ["Al", 0.5634, 0.1482, 0.6744], ["Al", 0.3705, 0.7673, 0.7008], ["O", 0.7752, 0.4721, 0.7949], ["O", 0.1332, 0.6111, 0.6603], ["O", 0.4403, 0.2416, 0.9224], ["O", 0.4079, 0.1519, 0.6698], ["O", 0.8444, 0.8835, 0.6192], ["Al", 0.3229, 0.3325, 0.931], ["Al", 0.714, 0.3613, 0.5861], ["Al", 0.7052, 0.5814, 0.9185], ["Al", 0.1054, 0.3406, 0.6752], ["Al", 0.9501, 0.2189, 0.836], ["Al", 0.0941, 0.1101, 0.5358], ["O", 0.5855, 0.5489, 0.8866], ["O", 0.0488, 0.2096, 0.6669], ["O", 0.9926, 0.3471, 0.9399], ["O", 0.7479, 0.7301, 0.9116], ["Al", 0.0806, 0.649, 0.9201], ["O", 0.546, 0.1231, 0.5072], ["Al", 0.48, 0.6082, 0.6576], ["O", 0.3435, 0.2848, 0.5931], ["Al", 0.1953, 0.9617, 0.656], ["Al", 0.8512, 0.8205, 0.9356], ["O", 0.5034, 0.0255, 0.889]]}, "definitions": "The barrier for holes is the channel's valence edge less the insulator's, and that for electrons is the insulator's conduction edge less the channel's. By our own rule, the glass's valence edge passes over one filled level for every 20 anions, which in oxides usually puts it 0.2 to 0.7 eV under the highest, and with nitrogen can put it further. Its conduction edge passes over up to as many empty levels that are spread over fewer than ten atoms.", "run_times": ["r²SCAN and HSE06 on the channel's crystal in our DFT code (8 atoms): 28 s on 16 vCPUs (AMD EPYC).", "melt, quench and vibrations of the glass with PET-MAD, 6 runs (125 atoms): 2,991 to 3,122 s each on 4 vCPUs (AMD EPYC).", "r²SCAN relaxation of the glass in our DFT code, 6 runs (125 atoms): 108 to 453 s each on 16 vCPUs (AMD EPYC, Intel Xeon).", "levels of the glass in our DFT code, once with HSE06 and twice with dielectric-dependent PBE0, 6 runs (125 atoms): 178 to 411 s each on 16 vCPUs (AMD EPYC, Intel Xeon).", "melt and quench of the insulator on the channel with PET-MAD, 10 runs (265 atoms): 677 to 1,438 s each on 16 vCPUs (AMD EPYC, Intel Xeon).", "r²SCAN relaxation of the stack in our DFT code, 10 runs (265 atoms): 158 to 316 s each on 16 vCPUs (AMD EPYC)."]}